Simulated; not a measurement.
{"formula": "Co2MnSn", "space_group": "Fm-3m", "property": "thermal expansion", "method": {"name": "the quasi-harmonic approximation to first order (Grüneisen's relation), by finite displacements in r²SCAN", "program": "The DFT code for the forces and stresses, with our own scripts for the phonons and their sums", "known_error": "In our test of r²SCAN on 24 metals, mostly elements, the mean coefficient near 300 K was typically 10% from the measured one, and nine in ten were within 27%."}, "notes": ["The phonons are frozen waves at 3 special wavevectors, in supercells of up to 16 atoms, with the crystal pulled and pushed by up to 0.8%.", "The modes and the stiffness are kept as at 0 K, so above 300 K a real crystal's coefficient usually rises further than these do.", "The full quasi-harmonic approximation, which lets the crystal soften as it swells, is no surer than the first order. Here the full approximation takes each frequency as a straight line in the strain. In our test on seven cubic crystals, a fifth to a third of its rise over the first-order value came from that simplification.", "In our test, a finer set of wavevectors typically moved the Grüneisen parameter of a group of modes by under 0.1, but by up to 0.4, and its mean frequency by up to 6%.", "The listed modes are at the volume of 0 K, and their Grüneisen parameters are for pressure from all sides. A single mode's is less sure than a group's, above all at a low frequency.", "Left out are defects, melting and other changes of phase, and any anharmonicity beyond the modes' shift with strain.", "The spins are held in their order of 0 K at every temperature, so the change of volume as that order is lost, as in Invar, is left out too, as is their heat capacity.", "In our test the first-order coefficient in plain r²SCAN was 15% too low for Ti, and 11% for Cu.", "In our test of r²SCAN on magnetic metals, the mean coefficient was 1% too high for Fe, 18% too high for Co, 19% too low for Ni (against values from memory), and 2.4 times the measured one for Cr, which is near its Néel point.", "A mean coefficient is over the directions, and at one temperature unless a range is named. The bulk moduli are Reuss's bound. Those at 0 and 300 K are the static lattice's at those temperatures' volumes, so they have only the softening that comes from swelling. The modes are grouped by frequency, and their Grüneisen parameters are weighted by heat capacity. Those, the thermal pressures and any compliances are at the volume of 0 K with zero-point motion, and the mean coefficient is the thermal pressure over three times the modulus there.", "Wavevectors q are in the reciprocal axes of the conventional cell.", "The values leave out spin–orbit coupling.", "The remaining notes are on the crystal's structure and ground state.", "A non-collinear magnetic order, of which none was calculated, may be lower.", "r²SCAN can give a metal moments that are too large, or that the real one lacks, and can choose the wrong order."], "values": {"mean_linear_expansion_at_300_K_1e-6_per_K": 11.5, "mean_linear_expansion_by_temperature_1e-6_per_K": {"100 K": 6.6, "200 K": 10.4, "300 K": 11.5, "400 K": 12.1, "500 K": 12.4, "700 K": 12.8, "1000 K": 13.3, "1300 K": 13.8}, "mean_linear_expansion_from_300_to_1000_K_1e-6_per_K": 12.6, "fully_quasi_harmonic_expansion_at_300_K_1e-6_per_K": 12.4, "electrons_part_of_expansion_1e-6_per_K": 0.4, "mean_gruneisen_parameter_at_300_K": 1.92, "mean_frequency_by_third_of_the_modes_cm-1": {"lowest": 128, "middle": 204, "highest": 249}, "gruneisen_parameter_by_third_of_the_modes": {"lowest": 1.7, "middle": 1.9, "highest": 2.0}, "part_of_mean_expansion_by_third_of_the_modes_1e-6_per_K": {"lowest": 3.5, "middle": 3.8, "highest": 3.9}, "thermal_pressure_at_300_K_MPa_per_K": 5.6, "zero_point_swelling_percent_of_volume": 0.51, "volume_at_300_K_Å3_per_atom": 13.33, "density_at_300_K_g_per_cm3": 9.08, "static_bulk_modulus_GPa": 167, "bulk_modulus_at_0_K_GPa": 162, "bulk_modulus_at_300_K_GPa": 157, "heat_capacity_at_constant_pressure_at_300_K_J_per_K_mol_atoms": 23.9, "specific_heat_at_300_K_J_per_g_K": 0.328, "electrons_part_of_heat_capacity_J_per_K_mol_atoms": 0.3, "calculated_wavevectors": [{"at": "q = (1/2, 0, 0)", "percent_of_zone": 25.0, "modes_as_cm-1_and_gruneisen_parameter": [[93, 1.6], [93, 1.6], [129, 2.1], [162, 2.1], [162, 2.1], [190, 1.84], [219, 2.01], [234, 1.87], [234, 1.87], [252, 1.96], [255, 2.1], [255, 2.1]]}, {"at": "q = (1/2, 1/2, 0)", "percent_of_zone": 50.0, "modes_as_cm-1_and_gruneisen_parameter": [[86, 1.4], [117, 1.6], [134, 1.6], [178, 1.86], [193, 1.83], [202, 2.18], [208, 2.14], [221, 1.86], [227, 1.81], [245, 2.16], [256, 2.02], [256, 2.07]]}, {"at": "W", "percent_of_zone": 25.0, "modes_as_cm-1_and_gruneisen_parameter": [[110, 1.4], [137, 1.7], [137, 1.7], [178, 1.82], [191, 1.76], [191, 1.76], [204, 1.74], [218, 1.7], [241, 2.26], [251, 2.01], [257, 2.17], [257, 2.17]]}]}, "measured": ["Measured: volume 13.57 Å³/atom (diffraction)."], "structure": {"cell": {"a": 5.951}, "sites": [["Co", "8c", 0.25, 0.25, 0.25], ["Mn", "4a", 0, 0, 0], ["Sn", "4b", 0.5, 0.5, 0.5]], "relaxed_in": "r²SCAN", "starting_structure": "a measured one from the Crystallography Open Database"}, "ground_state": {"method": "r²SCAN", "program": "dft", "energy_above_hull_meV_per_atom": 0, "magnetic_order": "ferromagnetic"}, "notes_on_the_results": {"notes": ["The wavevectors were chosen by the learned potential PET-OMat, which gives 10.7 × 10⁻⁶/K for the mean coefficient, on a structure that the potential relaxed and DFT didn't. In our tests such a set typically missed a denser one's mean coefficient by 1%, and one time in ten by 4%.", "No mode at these wavevectors has a negative Grüneisen parameter.", "In DFT the crystal has no imaginary mode at the wavevectors that were calculated for these numbers, near the volume that zero-point motion gives it. The electrons are smeared by 0.25 eV, which can hide an instability that comes from states near the Fermi level. The crystal is stable throughout the zone in the learned potential PET-OMat, on a structure that the potential relaxed and DFT didn't.", "A separate calculation of its harmonic spectrum, by frozen waves, found no imaginary mode at its own wavevectors."]}, "run_times": {"this_property": ["The learned potential PET-OMat, relaxation, and quasi-harmonic phonons in supercells (4-atom unit cell): 45 s on 4 vCPUs (AMD EPYC).", "r²SCAN single point, 6 runs (4 atoms, 14×14×14 k-mesh, spin-polarised): 17 to 20 s each on 4 vCPUs (AMD EPYC), summing to 1.8 min.", "r²SCAN single point, 10 runs (16 atoms, spin-polarised): from 28 s (120 k-points) to 54 s (150 k-points) on 16 vCPUs (AMD EPYC), summing to 6.6 min.", "Together these used 1.9 vCPU-hours."]}}